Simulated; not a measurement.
{"formula": "Cs3Nb2Br9", "space_group": "P6_3/mmc", "property": "phonon spectrum", "method": {"name": "harmonic phonons by finite displacements in r²SCAN+rVV10", "program": "The DFT code for the forces and phonopy 4.13 for the interpolation, with our own scripts for the force constants and sums", "known_error": "In our tests of r²SCAN on magnetic insulators, mostly with a U, the highest optical frequency at Γ, without any longitudinal shift, was typically 1% from the measured one and at worst 35% (17 crystals), and the entropy, which lacks the spins' part, up to 22% too low (4)."}, "notes": ["The force constants are from frozen waves at 6 distinct wavevectors, on a superlattice that is at least 15 Å across.", "Its magnetic state has less symmetry than its space group, as has any distortion that comes with it, which can split modes, and where it makes two kinds of one named point, the softer is listed.", "The LO–TO splitting is from Born charges and ε∞ found by perturbation theory with PBEsol+U, on the crystal as relaxed in PBEsol+U, with a U of 3.5 eV on Nb, so the longitudinal modes and the highest frequency are less sure than the rest.", "The sums over the modes are given whether or not the crystal survives to each temperature, and leave out anharmonicity, thermal expansion and the spins' part.", "An instability between the calculated wavevectors could be missed, as could a weak one to a uniform strain.", "The Debye temperature is that of a Debye spectrum with the same mean frequency, and can lie far from the usual one, which rests on the sound waves.", "The dispersion's lines are in the reciprocal axes of the conventional cell, and run from Γ up to the wave that doubles the primitive cell. A point with * is interpolated, which is least sure for the lowest branches, and can make a real mode imaginary. At ζ = 0 the longitudinal modes have their shift for that direction. The moments make some equivalent directions unlike. Each line is only one of those, and its indices don't say which.", "The remaining notes are on the crystal's structure and ground state.", "Without a U, the gap in r²SCAN+rVV10 of a compound with moments on an open d shell can be several times too narrow.", "r²SCAN+rVV10 can choose the wrong magnetic order, or give one to a crystal that really has none."], "values": {"has_imaginary_modes": false, "highest_frequency_cm-1": 284, "optical_frequencies_at_gamma_cm-1": [21, 21, 29, 29, 30, 35, 37, 42, 42, 45, 45, 45, 45, 45, 46, 54, 54, 56, 56, 57, 58, 58, 58, 58, 59, 61, 62, 63, 63, 64, 65, 67, 67, 89, 90, 91, 91, 93, 93, 96, 96, 96, 96, 99, 102, 109, 109, 109, 109, 115, 115, 115, 116, 117, 117, 130, 130, 131, 131, 144, 145, 145, 147, 160, 160, 162, 163, 191, 192, 203, 224, 226, 226, 229, 229, 236, 236, 240, 240, 284, 284], "frequencies_at_zone_boundary_cm-1": {"A": [12, 12, 12, 12, 24, 24, 32, 32, 36, 36, 36, 36, 45, 45, 45, 45, 50, 50, 50, 50, 56, 56, 57, 57, 57, 57, 60, 60, 62, 62, 66, 66, 66, 66, 68, 68, 90, 90, 92, 92, 92, 92, 96, 96, 96, 96, 101, 101, 109, 109, 109, 109, 116, 116, 116, 116, 117, 117, 131, 131, 131, 131, 144, 144, 146, 146, 162, 162, 162, 162, 191, 191, 224, 224, 227, 227, 227, 227, 238, 238, 238, 238, 284, 284], "M": [25, 27, 33, 35, 35, 35, 37, 37, 38, 44, 44, 45, 47, 48, 48, 48, 49, 49, 50, 52, 53, 55, 56, 56, 59, 61, 62, 64, 64, 65, 66, 66, 66, 66, 67, 70, 88, 91, 92, 92, 95, 95, 96, 96, 96, 96, 99, 100, 105, 105, 108, 109, 111, 111, 114, 115, 116, 118, 130, 132, 134, 135, 140, 140, 143, 144, 161, 163, 168, 172, 185, 185, 196, 202, 225, 228, 228, 236, 236, 238, 246, 252, 272, 273], "L": [28, 28, 30, 30, 36, 36, 38, 38, 41, 41, 44, 44, 46, 46, 50, 50, 51, 51, 51, 51, 53, 53, 55, 55, 60, 60, 63, 63, 64, 64, 65, 65, 67, 67, 69, 69, 90, 90, 92, 92, 95, 95, 95, 95, 97, 97, 98, 98, 105, 105, 108, 108, 111, 111, 115, 115, 117, 117, 131, 131, 134, 134, 140, 140, 143, 143, 162, 162, 170, 170, 185, 185, 199, 199, 227, 227, 231, 231, 237, 237, 249, 249, 272, 272]}, "dispersion_cm-1": {"(ζ, 0, 0)": {"ζ = 0": [0, 0, 0, 21, 21, 29, 29, 30, 35, 37, 42, 42, 45, 45, 45, 45, 45, 48, 54, 54, 56, 57, 58, 58, 58, 58, 59, 61, 61, 62, 63, 63, 63, 65, 67, 70, 89, 90, 91, 91, 93, 93, 96, 96, 96, 97, 99, 102, 109, 109, 109, 110, 115, 115, 115, 116, 117, 117, 130, 130, 131, 131, 144, 145, 145, 147, 160, 160, 163, 163, 191, 192, 203, 224, 226, 226, 229, 229, 236, 236, 240, 254, 284, 284], "ζ = 1/4*": [16, 17, 27, 29, 30, 32, 34, 34, 37, 40, 43, 44, 44, 45, 45, 46, 47, 49, 52, 53, 54, 55, 56, 58, 58, 61, 62, 62, 63, 63, 64, 64, 66, 66, 66, 70, 90, 91, 92, 92, 93, 94, 94, 95, 96, 96, 99, 100, 107, 108, 109, 110, 113, 114, 114, 115, 116, 118, 130, 132, 132, 133, 142, 143, 144, 144, 161, 163, 165, 168, 188, 189, 199, 211, 225, 227, 229, 234, 236, 239, 242, 253, 278, 279], "ζ = 1/2": [25, 27, 33, 35, 35, 35, 37, 37, 38, 44, 44, 45, 47, 48, 48, 48, 49, 49, 50, 52, 53, 55, 56, 56, 59, 61, 62, 64, 64, 65, 66, 66, 66, 66, 67, 70, 88, 91, 92, 92, 95, 95, 96, 96, 96, 96, 99, 100, 105, 105, 108, 109, 111, 111, 114, 115, 116, 118, 130, 132, 134, 135, 140, 140, 143, 144, 161, 163, 168, 172, 185, 185, 196, 202, 225, 228, 228, 236, 236, 238, 246, 252, 272, 273]}, "(ζ, ζ, 0)": {"ζ = 0": [0, 0, 0, 21, 21, 29, 29, 30, 35, 37, 42, 42, 45, 45, 45, 45, 45, 48, 54, 54, 56, 57, 58, 58, 58, 58, 59, 61, 61, 62, 63, 63, 63, 65, 67, 70, 89, 90, 91, 91, 93, 93, 96, 96, 96, 97, 99, 102, 109, 109, 109, 110, 115, 115, 115, 116, 117, 117, 130, 130, 131, 131, 144, 145, 145, 147, 160, 160, 163, 163, 191, 192, 203, 224, 226, 226, 229, 229, 236, 236, 240, 254, 284, 284], "ζ = 1/3*": [32, 33, 33, 35, 35, 37, 37, 41, 41, 42, 42, 44, 46, 46, 46, 50, 51, 51, 53, 53, 53, 53, 55, 55, 62, 62, 62, 62, 62, 64, 66, 67, 67, 67, 68, 68, 90, 90, 92, 93, 93, 95, 96, 96, 96, 98, 99, 99, 106, 107, 107, 107, 110, 110, 115, 115, 115, 117, 132, 133, 133, 134, 139, 139, 143, 143, 164, 166, 166, 168, 184, 184, 197, 197, 227, 227, 227, 235, 238, 245, 245, 247, 271, 271], "ζ = 1/2": [25, 27, 33, 35, 35, 35, 37, 37, 38, 44, 44, 45, 47, 48, 48, 48, 49, 49, 50, 52, 53, 55, 56, 56, 59, 61, 62, 64, 64, 65, 66, 66, 66, 66, 67, 70, 88, 91, 92, 92, 95, 95, 96, 96, 96, 96, 99, 100, 105, 105, 108, 109, 111, 111, 114, 115, 116, 118, 130, 132, 134, 135, 140, 140, 143, 144, 161, 163, 168, 172, 185, 185, 196, 202, 225, 228, 228, 236, 236, 238, 246, 252, 272, 273]}, "(0, 0, ζ)": {"ζ = 0": [0, 0, 0, 21, 21, 29, 29, 30, 35, 37, 42, 42, 45, 45, 45, 45, 45, 45, 54, 54, 56, 56, 57, 58, 58, 58, 58, 59, 61, 62, 63, 63, 63, 67, 67, 73, 89, 90, 91, 91, 93, 93, 96, 96, 96, 96, 99, 102, 109, 109, 109, 109, 115, 115, 116, 117, 117, 118, 130, 130, 131, 131, 145, 145, 146, 147, 160, 160, 163, 163, 191, 192, 219, 224, 226, 226, 229, 229, 236, 236, 240, 240, 284, 284], "ζ = 1/4*": [6, 6, 12, 18, 18, 31, 32, 32, 33, 34, 40, 40, 45, 45, 45, 45, 48, 48, 53, 53, 56, 56, 56, 57, 57, 57, 59, 61, 62, 62, 64, 64, 64, 67, 67, 72, 89, 90, 91, 91, 92, 92, 96, 96, 96, 96, 100, 102, 109, 109, 109, 109, 115, 115, 116, 117, 117, 117, 130, 130, 131, 131, 145, 145, 146, 147, 161, 161, 162, 162, 191, 192, 221, 225, 226, 226, 228, 228, 237, 237, 239, 239, 284, 284], "ζ = 1/2": [12, 12, 12, 12, 24, 24, 32, 32, 36, 36, 36, 36, 45, 45, 45, 45, 50, 50, 50, 50, 56, 56, 57, 57, 57, 57, 60, 60, 62, 62, 66, 66, 66, 66, 68, 68, 90, 90, 92, 92, 92, 92, 96, 96, 96, 96, 101, 101, 109, 109, 109, 109, 116, 116, 116, 116, 117, 117, 131, 131, 131, 131, 144, 144, 146, 146, 162, 162, 162, 162, 191, 191, 224, 224, 227, 227, 227, 227, 238, 238, 238, 238, 284, 284]}}, "density_of_states": {"bin_width_cm-1": 20, "percent_of_modes": [1, 10, 19, 13, 14, 12, 5, 4, 5, 3, 1, 7, 3, 2, 0]}, "mean_frequency_cm-1": 107, "mean_frequency_by_element_cm-1": {"Cs": 53, "Nb": 189, "Br": 107}, "debye_temperature_of_the_mean_frequency_K": 206, "widest_gap_cm-1": 17, "branch_groups": [{"branches": 36, "range_cm-1": [0, 73], "kinetic_energy_percent": {"Cs": 48, "Br": 47}}, {"branches": 22, "range_cm-1": [88, 118], "kinetic_energy_percent": {"Br": 90}}, {"branches": 8, "range_cm-1": [130, 147], "kinetic_energy_percent": {"Br": 93}}, {"branches": 4, "range_cm-1": [160, 172], "kinetic_energy_percent": {"Br": 99}}, {"branches": 12, "range_cm-1": [184, 254], "kinetic_energy_percent": {"Nb": 53, "Br": 47}}, {"branches": 2, "range_cm-1": [271, 284], "kinetic_energy_percent": {"Nb": 89, "Br": 11}}], "zero_point_energy_meV_per_atom": 20.0, "vibrational_free_energy_meV_per_atom": {"50 K": 18, "100 K": 10, "200 K": -22, "298 K": -64, "600 K": -240, "1000 K": -533}, "vibrational_entropy_J_per_K_mol_atoms": {"50 K": 10.1, "100 K": 21.8, "200 K": 37.0, "298 K": 46.6, "600 K": 63.7, "1000 K": 76.4}, "isochoric_heat_capacity_J_per_K_mol_atoms": {"50 K": 13.6, "100 K": 20.0, "200 K": 23.4, "298 K": 24.2, "600 K": 24.8, "1000 K": 24.9}, "isochoric_specific_heat_at_298_K_J_per_g_K": 0.26, "mean_on_site_force_constant_N_per_m": {"Cs": 24, "Nb": 230, "Br": 68}, "rms_displacement_along_one_axis_at_298_K_Å": {"Cs": 0.165, "Nb": 0.119, "Br": 0.151}, "rms_displacement_along_one_axis_at_0_K_Å": {"Cs": 0.051, "Nb": 0.04, "Br": 0.052}, "rms_displacement_by_axis_at_298_K_Å": {"Cs": {"c": 0.15, "perpendicular to c": 0.173}, "Nb": {"c": 0.117, "perpendicular to c": 0.119}, "Br": {"c": 0.142, "perpendicular to c": 0.155}}}, "structure": {"cell": {"a": 7.697, "c": 18.062}, "sites": [["Cs", "2b", 0, 0, 0.25], ["Cs", "4f", "1/3", "2/3", 0.0736], ["Nb", "4f", "1/3", "2/3", 0.6754], ["Br", "6h", 0.493, 0.986, 0.25], ["Br", "12k", 0.1728, 0.3456, 0.5929]], "relaxed_in": "r²SCAN+rVV10", "starting_structure": "a calculated one from the Materials Cloud three-dimensional crystals database, as copied in the data set Massive Atomic Diversity"}, "ground_state": {"method": "r²SCAN+rVV10", "program": "dft", "energy_above_hull_meV_per_atom": 0, "magnetic_order": "antiferromagnetic"}, "notes_on_the_results": {"notes": ["The optical frequencies at Γ are without the shift of the longitudinal modes, which takes none above the highest.", "The zone's boundary is listed only where a wave doubles the cell. The softest mode there has 56% of its kinetic energy on Br, 30% on Cs and 14% on Nb, and moves the atoms mostly perpendicular to c.", "The forces are those of its calculated antiferromagnetic order at 0 K."]}, "run_times": {"this_property": ["r²SCAN+rVV10 single point, 40 runs (56 atoms, 32 k-points, spin-polarised): 2.1 to 4.8 min each on 16 vCPUs (AMD EPYC), summing to 2.4 h.", "r²SCAN+rVV10 single point, 70 runs (112 atoms, 16 k-points, spin-polarised): 3.0 to 15 min each on 32 vCPUs, summing to 5.4 h.", "PBEsol+U single point, 3 runs (56 atoms, spin-polarised): from 52 s (6 k-points) to 2.1 min (32 k-points) on 16 vCPUs (AMD EPYC), summing to 4.8 min.", "PBEsol+U relaxation (56 atoms, 12 k-points, spin-polarised, 6 steps): 3.5 min on 16 vCPUs (AMD EPYC).", "PBEsol+U single point with band energies, 2 runs (56 atoms, 30 k-points, spin-polarised): 2.8 min (bands at 40 k-points) and 2.8 min (bands at 36 k-points) on 32 vCPUs (AMD EPYC).", "PBEsol+U single point with band energies (56 atoms, 30 k-points, bands at 10 k-points, spin-polarised): 1.8 min on 16 vCPUs (AMD EPYC).", "PBEsol+U DFPT permittivity and Born charges with their ground state (56 atoms, 30 k-points, 96-point k-mesh for the field's response in a reduced basis, spin-polarised): 1.9 h on 32 vCPUs (Intel Xeon).", "phonopy, phonon spectrum and thermal properties from given force constants (28 atoms): 5 s on 4 vCPUs (AMD EPYC).", "phonopy, phonon density of states from given force constants (28 atoms): 3 s on 4 vCPUs (AMD EPYC).", "phonopy, phonon dispersion from given force constants (28 atoms): 1 s on 4 vCPUs (AMD EPYC).", "Together these used 277 vCPU-hours."]}}